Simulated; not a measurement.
{"formula": "Ca2Sn", "space_group": "Pnma", "property": "point defect", "of": {"defect": "Mg on Ca's site", "site": ["Ca", "4c", 0.1574, 0.25, 0.5715]}, "method": {"name": "HSE06 supercell at one k-point, with the atoms held where r²SCAN left them after a search in PBEsol, and corrected for its size", "program": "VASP 6.6.1, with our DFT code for the band gap and the permittivities, and pydefect 0.10.1 for the correction"}, "notes": ["VASP then ran HSE06 on one of the defect's structures and on the perfect cell, with the atoms held. Those are the states that were stable in r²SCAN or might become so, and the hybrid hasn't tested any other charge. The valence-band top is the perfect cell's highest level, moved by r²SCAN's step from its k-point to the true top, and the gap of 0.4 eV is HSE06's by our DFT code. These values leave out spin–orbit coupling, which hardly changes the ground state's gap.", "An electron that might trap itself beside it wasn't sought. Only the nearest neighbours are listed, so longer bonds may be left out."], "caution": "Some of these results are doubtful; see the notes after them.", "values": {"host_band_gap_eV": 0.39, "stable_charges": [0], "transition_levels": []}, "structure": {"cell": {"a": 7.926, "b": 5.067, "c": 9.532}, "sites": [["Ca", "4c", 0.0216, 0.25, 0.1839], ["Ca", "4c", 0.1574, 0.25, 0.5715], ["Sn", "4c", 0.2508, 0.25, 0.8921]], "relaxed_in": "r²SCAN", "starting_structure": "a calculated one from the Materials Project"}, "ground_state": {"method": "r²SCAN", "program": "our DFT code", "energy_above_hull_meV_per_atom": 0, "magnetic_order": "none"}, "notes_on_the_results": {"notes": ["Charges from +2 to −2 were calculated, in a supercell of 48 atoms whose images lie 12.4 Å apart. There, at one mean-value k-point, away from Γ, VASP relaxed 16 defect structures with PBEsol, and then, with r²SCAN, the best at each charge that the defect held. A relaxation stops, often at its first step in the second functional, once it is predicted to gain under 4 meV more in the first or 8 meV in the second, and that gain is counted. One that runs out of steps may have up to 50 meV left. The size correction (after Kumagai and Oba) uses a static permittivity of 22 to 26 by axis, from our DFT code's perturbation theory with r²SCAN. That functional gives this crystal a direct gap of only 0.31 eV, so the permittivity is a rough one, from a coarse k-mesh that avoids the points of high symmetry. Of two sites it is on the one that is lowest at a charge of 0, by 0.58 eV in PBEsol. Its other charges were started only there, and on another site its levels may differ.", "The defect is neutral at every Fermi level, with no level found in the gap. No positive state was found to be stable in the gap. No negative state was found to be stable in the gap.", "Counting from the valence-band top, the study from r²SCAN's energies, in the same gap, has no level in the gap.", "At a charge of 0, it has 4 Sn at 3.04 to 3.09 Å and 8 Ca at 3.61 to 3.77 Å, where Ca had 4 Sn at 3.14 to 3.24 Å and 8 Ca at 3.72 to 3.85 Å.", "The remaining notes are on the crystal's structure and ground state.", "In r²SCAN, a gap as narrow as this crystal's is often half the real one, or less."], "on_the_method": {"known_error": "This sort of defect wasn't checked systematically, but donors' levels deeper than 0.1 eV were 0.3 eV from measured ones on average, and anion vacancies' 0.5 eV."}}, "run_times": {"this_property": ["Our DFT code, r²SCAN single point (12 atoms, 45 k-points): 11 s on 4 vCPUs (AMD EPYC).", "Our DFT code, HSE06 single point with band energies (12 atoms, 54 k-points, bands at 3 k-points): 4.5 min on 16 vCPUs (AMD EPYC).", "Our DFT code, r²SCAN single point with band energies (12 atoms, 54 k-points, bands at 4 k-points): 12 s on 4 vCPUs (AMD EPYC).", "Our DFT code, r²SCAN DFPT permittivity and Born charges with their ground state (12 atoms, 45 k-points): 3.5 min on 16 vCPUs (AMD EPYC).", "Our DFT code, r²SCAN DFPT Γ-point phonons with their ground state (12 atoms, 45 k-points): 17 min on 16 vCPUs (AMD EPYC).", "pydefect, finite-size charge corrections, 12 runs: 2 s each on 4 vCPUs (AMD EPYC), summing to 24 s.", "Its runs, timed or not, include those on the perfect crystal, and the semilocal search for the defect's structures."]}}